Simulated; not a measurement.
{"formula": "CaB2N2H10", "space_group": "C2", "property": "piezoelectric response", "method": {"name": "r²SCAN+rVV10, from the Berry phases and stresses of strained cells, the Born charges and the vibrations at Γ, at 0 K, with the response to a field in r²SCAN", "program": "dft", "known_error": "In our tests of r²SCAN on three crystals like wurtzite, d₃₃ was 2 to 20% from the measured one, and a soft crystal's coefficients, or those whose electrons' and atoms' parts largely cancel, can be much further off."}, "notes": ["The H nuclei's zero-point motion is left out, and can change the response greatly where a hydrogen bond is short or a group of atoms turns easily.", "The coefficients are the independent ones of one domain, in Voigt's notation, with x along a and y in the plane of a and b. e is for a held strain, and d for a free crystal. Both change sign in the inverted crystal.", "The remaining notes are on the crystal's structure and ground state.", "The gap in r²SCAN+rVV10 is typically 20 to 30% too narrow, by our tests."], "caution": "Some of these results are doubtful; see the notes after them.", "structure": {"cell": {"a": 9.037, "b": 4.201, "c": 6.316, "beta": 93.45}, "sites": [["Ca", "2a", 0, 0, 0], ["B", "4c", 0.1713, 0.5087, 0.2168], ["N", "4c", 0.1679, 0.098, 0.7147], ["H", "4c", 0.0746, 0.6628, 0.3026], ["H", "4c", 0.1356, -0.0133, 0.5767], ["H", "4c", 0.1515, 0.2281, 0.2593], ["H", "4c", 0.1474, 0.5388, 0.0211], ["H", "4c", 0.1569, 0.3338, 0.6812]], "relaxed_in": "r²SCAN+rVV10", "starting_structure": "a calculated one from the Materials Project"}, "values": {"largest_longitudinal_e_C_per_m2": 0.43, "largest_longitudinal_d_pC_per_N": 15.3, "largest_shear_d_pC_per_N": null, "size_of_hydrostatic_d_pC_per_N": 7.6, "largest_longitudinal_g_mV_m_per_N": 259, "largest_thickness_coupling_k2_percent": 9.1, "largest_shear_thickness_coupling_k2_percent": 8.9, "largest_clamped_film_e31f_C_per_m2": 0.3, "largest_harvesting_figure_GPa": 2.3, "e_C_per_m2": {"e14": -0.14, "e16": -0.31, "e21": -0.06, "e22": -0.42, "e23": 0.12, "e25": -0.05, "e34": 0.08, "e36": 0.13}, "d_pC_per_N": null, "elastic_constants_GPa": {"C11": 49.6, "C12": 10.7, "C13": 13.5, "C22": 34.5, "C23": 12.3, "C33": 39.1, "C44": 3.9, "C55": 4.1, "C66": 18.6, "C15": -0.1, "C25": 0.0, "C35": -2.0, "C46": -0.7}}, "ground_state": {"method": "r²SCAN+rVV10", "program": "dft", "energy_above_hull_meV_per_atom": 37, "magnetic_order": "none"}, "notes_on_the_results": {"notes": ["Strain coefficients, for a free crystal, as calculated but too unsure to count: d₁₄ = −39.2, d₁₆ = −18.4, d₂₁ = −0.1, d₂₂ = −14.8, d₂₃ = 7.2, d₂₅ = −9.8, d₃₄ = 21.1 and d₃₆ = 7.7 pC/N.", "The longitudinal e is largest in size along (x, y, z) = (0.38, 0.93, 0.00), at −0.43 C/m². Of that, 0.00 comes from the electrons with the atoms held, and −0.43 from the atoms' shifts, to which the vibration at 248 cm⁻¹ (41% B, 40% H and 12% Ca, by kinetic energy) gives −0.34.", "A plate's most nearly longitudinal thickness vibration has a coupling k² of up to 9.1%, with the plate's normal along b. Along it, the static permittivity with the cell held is 5.8, and the stiffness against stretching is 35 GPa. A shear thickness vibration's k² is up to 8.9%, with the normal along (x, y, z) = (−0.39, 0.77, 0.51). Its motion is along (x, y, z) = (0.02, −0.37, 0.93), with an e of 0.23 C/m² in size and a stiffness at zero field of 10.8 GPa. The static permittivity along that normal is 5.6.", "In a film that its substrate holds in the plane, the transverse coefficient e₃₁,f, which is the charge on its faces for a stretch in the plane, is up to 0.30 C/m² in size, with the film's normal along (x, y, z) = (−0.36, 0.17, 0.92). With that normal, e₃₁,f is −0.30 C/m² for a stretch along (x, y, z) = (−0.53, 0.77, −0.35), against +0.24 for one across that. Of the −0.30, +0.01 comes from the electrons with the atoms held, and −0.31 from the atoms' shifts, to which the vibration at 223 cm⁻¹ (54% B and 38% H, by kinetic energy) gives −0.20. The harvesting figure e₃₁,f²/ε is up to 2.3 GPa, with the normal along (x, y, z) = (−0.28, 0.17, 0.94), where the film's relative permittivity is 4.5.", "The strain coefficients d are too unsure to count one by one, since together they would change by more than a quarter with C₁₁, C₂₂, … C₆₆ each 1 GPa stiffer and the vibrations stiffer by their likely error. Most of that change comes from the vibrations, the lowest of which is at 139 cm⁻¹. So stiffened, the largest shear coefficient would be 21.5 pC/N. The largest longitudinal d is less sensitive, and is 15.3 pC/N in size, with the field along (x, y, z) = (0.46, 0.87, 0.17). A plate's largest voltage coefficient g is less sensitive, and is 259 mV m/N in size, with the field along (x, y, z) = (0.44, 0.87, 0.21). The hydrostatic coefficient, which is the polarisation that an equal pressure on all sides gives, is less sensitive, and is 7.6 pC/N in size. For a field along the polar axis, in whichever sense gives the larger result, the least of the three principal strain coefficients is −9.7 pC/N.", "Those oversensitive figures came out as follows: the largest shear coefficient 48.7 pC/N."]}, "run_times": {"this_property": ["r²SCAN+rVV10 finite-difference Γ-point phonons with their ground state (15 atoms, 72 k-points): 67 s on 16 vCPUs (AMD EPYC).", "r²SCAN DFPT permittivity and Born charges with their ground state (15 atoms, 72 k-points, further k-points of its own for the field's response): 8 s on 16 vCPUs (AMD EPYC).", "r²SCAN+rVV10 single point with Berry-phase polarisation, 5 runs (15 atoms, 144 k-points): 11 to 12 s each on 4 vCPUs (AMD EPYC), summing to 57 s.", "r²SCAN+rVV10 single point with Berry-phase polarisation, 4 runs (15 atoms, 144 k-points): 5 to 7 s each on 16 vCPUs (AMD EPYC), summing to 26 s.", "Together these used 31 vCPU-minutes."]}}